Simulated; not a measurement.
{"formula": "RuSi2", "space_group": "Cmce", "property": "lattice thermal conductivity", "of": {"temperature_K": 600}, "method": {"name": "the phonons' Boltzmann equation with three-phonon, four-phonon and isotope scattering, and wave-like tunnelling between branches, on forces from r²SCAN", "program": "The DFT code, phono3py 4.13 and FourPhonon 1.3, with our own scripts for the force constants", "known_error": "In our test of r²SCAN near 300 K on 44 crystals that are bonded in three dimensions, it lay typically 13% above single crystals' measured values and 50% above polycrystals', and one in ten was off by a factor of 2."}, "notes": ["The conductivity is a mean over directions, for the perfect lattice as it is at 0 K, whether or not that survives to this temperature.", "The force constants were fitted to the forces in 58 randomly displaced supercells, with Born charges found by perturbation theory with r²SCAN.", "The strongest bonds set the cubic forces' share, which says little of a loosely held atom.", "The carriers' medians are weighted by the heat that each mode carries, and that of the free path needn't be the product of the other two. These medians follow whichever modes still carry the heat, so more scattering can raise them.", "Branches are counted from the lowest at each wavevector.", "The phonons' mesh has 250 wavevectors, and a listed mode's share of the heat is that of all its equivalent wavevectors together. The modes nearest Γ also stand for the longer waves that the mesh misses, so their shares, and those of the lowest frequencies, depend on the mesh.", "Tunnelling between branches is in the conductivity, and is left out of the shares of the heat and of the medians.", "An element's sites are numbered in the order in which the structure lists them.", "Wavevectors q are in the reciprocal axes of the conventional cell.", "The remaining notes are on the crystal's structure and ground state.", "In an intermetallic compound, boride, carbide or silicide of a transition metal, the gap in r²SCAN can be too wide as well as too narrow."], "values": {"conductivity_W_per_m_K": 9.6, "conductivity_by_axis_W_per_m_K": {"a": 10, "b": 9.4, "c": 8.9}, "isotopically_pure_conductivity_W_per_m_K": 9.8, "conductivity_in_100_nm_grains_W_per_m_K": 6.9, "conductivity_by_axis_within_one_100_nm_grain_W_per_m_K": {"a": 7.8, "b": 6.7, "c": 6.4}, "frequency_below_which_heat_is_carried_in_100_nm_grains_cm-1": {"50%": 122, "90%": 290}, "percent_of_heat_by_the_lowest_three_branches_in_100_nm_grains": 54, "lattice_thermal_diffusivity_mm2_per_s": 3.4, "isochoric_heat_capacity_MJ_per_m3_K": 2.84, "heat_carriers": {"median_free_path_nm": 28, "median_speed_km_per_s": 4.1, "median_lifetime_ps": 6.4, "percent_of_heat_capacity_that_carries_half_the_heat": 1.3}, "frequency_below_which_heat_is_carried_cm-1": {"50%": 98, "90%": 246}, "percent_of_heat_by_frequency_cm-1": {"0 to 50": 16, "50 to 100": 35, "100 to 150": 24, "150 to 200": 10, "200 to 250": 6, "250 to 300": 3, "300 to 350": 5, "over 350": 2}, "percent_of_heat_by_branch": {"1": 21, "2": 21, "3": 24, "4": 4, "5": 4, "6": 1, "7 to 72": 24}, "modes_that_carry_the_most_heat": [{"branch": 3, "at": "q = (1/5, 1/5, 1/5)", "equivalent_wavevectors": 8, "frequency_cm-1": 98, "speed_km_per_s": 6.7, "lifetime_ps": 9.1, "percent_of_heat": 2.5}, {"branch": 3, "at": "q = (0, 0, 1/5)", "equivalent_wavevectors": 2, "frequency_cm-1": 62, "speed_km_per_s": 7.3, "lifetime_ps": 20, "percent_of_heat": 2.3}, {"branch": 3, "at": "q = (0, 1/5, 1/5)", "equivalent_wavevectors": 4, "frequency_cm-1": 86, "speed_km_per_s": 6.9, "lifetime_ps": 13, "percent_of_heat": 2.3}, {"branch": 3, "at": "q = (1/5, 0, 0)", "equivalent_wavevectors": 2, "frequency_cm-1": 46, "speed_km_per_s": 6.8, "lifetime_ps": 29, "percent_of_heat": 2.2}, {"branch": 3, "at": "q = (0, 1/5, 0)", "equivalent_wavevectors": 2, "frequency_cm-1": 63, "speed_km_per_s": 7.5, "lifetime_ps": 18, "percent_of_heat": 2.2}, {"branch": 3, "at": "q = (1/5, 1/5, 0)", "equivalent_wavevectors": 4, "frequency_cm-1": 81, "speed_km_per_s": 7.3, "lifetime_ps": 11, "percent_of_heat": 2.1}, {"branch": 2, "at": "q = (1/5, 0, 0)", "equivalent_wavevectors": 2, "frequency_cm-1": 31, "speed_km_per_s": 4.6, "lifetime_ps": 57, "percent_of_heat": 2.0}, {"branch": 3, "at": "q = (1/5, 0, 1/5)", "equivalent_wavevectors": 4, "frequency_cm-1": 78, "speed_km_per_s": 7.1, "lifetime_ps": 11, "percent_of_heat": 1.9}], "heat_capacity_weighted_anharmonic_linewidth_percent_of_frequency": 0.86, "cubic_forces_at_classical_thermal_displacements_percent_of_harmonic": 17, "four_phonon_percent_of_heat_carrying_phonons_scattering": 4, "tunnelling_percent_of_conductivity": 6}, "structure": {"cell": {"a": 10.136, "b": 8.071, "c": 8.172}, "sites": [["Ru", "8d", 0.2148, 0, 0], ["Ru", "8f", 0, 0.1887, 0.1829], ["Si", "16g", 0.1269, 0.0508, 0.7248], ["Si", "16g", 0.1277, 0.2227, 0.4441]], "relaxed_in": "r²SCAN", "starting_structure": "a calculated one from the Materials Project"}, "ground_state": {"method": "r²SCAN", "program": "dft", "energy_above_hull_meV_per_atom": 0, "magnetic_order": "none"}, "notes_on_the_results": {"notes": ["The conductivity would be 4% higher without four-phonon scattering, and unchanged in the relaxation-time approximation.", "Our own correction for the longest sound waves, which phono3py's mesh samples poorly, gives 12% of the conductivity.", "The grains' walls are taken to scatter every phonon. The conductivity in grains includes 0.62 W/(m K) of tunnelling, which was calculated again with the walls' scattering added to the modes' widths. The values by axis within one grain include tunnelling.", "Tunnelling isn't calculated again for the mean values without four-phonon scattering and with one isotope of each element, but is held at 0.61 W/(m K).", "By the fitted force constants, the lowest optical mode at Γ is 144 cm⁻¹, with 77% of its kinetic energy on Ru (61% on Ru2 and 15% on Ru1) and 23% on Si (15% on Si2); and the lowest mode of the waves that double the cell, at q = (0, 0, 1/2), is 84 cm⁻¹, moving the atoms mostly along b, with 69% of its kinetic energy on Ru (35% on Ru1 and 33% on Ru2) and 31% on Si (16% on Si2 and 15% on Si1). A mode can be low because its atoms are heavy, so these shares needn't show which atom is held most loosely.", "A separate calculation of its harmonic spectrum, by frozen waves, found no imaginary mode at its own wavevectors."]}, "run_times": {"this_property": ["Drawing of randomly displaced supercells: 2 s on 4 vCPUs (AMD EPYC).", "r²SCAN single point, 22 runs: from 28 s (72 atoms, 2×2×2 k-mesh) to 2.3 min (120 atoms, 2×2×2 k-mesh) on 4 vCPUs, summing to 26 min.", "r²SCAN single point, 7 runs: from 3 s (96 atoms, 6 k-points) to 4 s (120 atoms, 12 k-points) on one H100 GPU, summing to 22 s.", "r²SCAN single point, 33 runs: from 13 s (72 atoms, 2×2×2 k-mesh) to 40 s (120 atoms, 12 k-points) on 16 vCPUs, summing to 13 min.", "r²SCAN DFPT permittivity and Born charges with their ground state (24 atoms, 128 k-points, further k-points of its own for the field's response): 6 s on one H100 GPU.", "phono3py and FourPhonon, phonon Boltzmann transport with three-phonon scattering and randomly sampled four-phonon processes, after a fit of force constants to given forces (24 atoms, 250 three-phonon q-points): 4.8 min on 16 vCPUs (Intel Xeon).", "Together these used 6.6 vCPU-hours and 28 s of an H100."]}}